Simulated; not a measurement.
{"formula": "Ca4Cu3In", "space_group": "Pmm2", "property": "optical response and colour of a metal", "method": {"name": "r²SCAN", "program": "dft", "known_error": "In our tests on 21 metals, its reflectance near 633 nm missed the measured one by 4 percentage points in the median, but by 19 to 28 in copper, TiN and AuAl₂, and in an earlier test by 38 in VN."}, "notes": ["The spectrum is that of independent particles, without local fields or spin–orbit coupling. The free electrons' damping isn't calculated, but taken as 0.1 eV. The transitions between bands are smeared by 0.1 eV, and their lifetimes, which would smooth peaks and dips, are left out.", "A reflectance is a flat surface's at normal incidence, and the colour is that of its mirror reflection in daylight. They and ε are means over polarisations. The film is free-standing and has that mean ε, and the sunlight is AM1.5G. The sphere is far smaller than the wavelength, and a value for a range is a mean over photon energy.", "r²SCAN puts the filled d bands of Cu too high, so any transitions from them begin too low, in a true metal by some tenths of an eV.", "The lowest plasmon is taken as the first energy at which ε₁ rises through zero with an ε₂ under 2, or under 5 if that zero is sharp. The strongest peak of energy loss can lie far higher. Over 8 eV ε₁ often grazes zero, so the plasmon can be many eV wide, and another zero could have counted. Its energy hasn't been tested against measurement."], "values": {"unscreened_plasma_energy_of_free_electrons_eV": 3.94, "least_unscreened_plasma_energy_over_polarisations_eV": 3.06, "polarisation_of_plasmon_and_onset": "along b", "lowest_plasmon_eV": 10.45, "interband_onset_eV": null, "reflectance_percent": {"450 nm": 55, "550 nm": 68, "633 nm": 70, "650 nm": 70}, "permittivity_at_633_nm": {"ε1": -10, "ε2": 8.9}, "interband_ε2": {"0.5 eV": 84, "0.75 eV": 43, "1 eV": 25, "1.25 eV": 19, "1.5 eV": 16, "2 eV": 8.4, "3 eV": 4.5, "5 eV": 3.1}, "plasmonic_quality_−ε1/ε2_at_633_nm": 1.2, "colour_CIELAB": {"L*": 86, "a*": -2, "b*": 10, "C*": 11}, "sunlight_absorbed_by_an_opaque_piece_percent": 30, "daylight_through_a_10_nm_film_percent": 46, "width_of_hyperbolic_range_eV": 0.0, "absorption_of_a_small_sphere_in_water_um2_per_um3": {"400 to 700 nm": 40, "700 to 1350 nm": 5.2}, "mean_interband_ε2_from_800_to_2500_nm": 33}, "structure": {"cell": {"a": 4.173, "b": 4.359, "c": 11.207}, "sites": [["Ca", "1a", 0, 0, 0], ["Ca", "1b", 0, 0.5, 0.3123], ["Ca", "1c", 0.5, 0, 0.5173], ["Ca", "1d", 0.5, 0.5, 0.7861], ["Cu", "1a", 0, 0, 0.7058], ["Cu", "1b", 0, 0.5, 0.5993], ["Cu", "1c", 0.5, 0, 0.2284], ["In", "1d", 0.5, 0.5, 0.0911]], "relaxed_in": "r²SCAN", "starting_structure": "a calculated one from the Alexandria database"}, "ground_state": {"method": "r²SCAN", "program": "dft", "energy_above_hull_meV_per_atom": 77, "magnetic_order": "none"}, "notes_on_the_results": {"notes": ["The free electrons' plasma energy is 3.94 eV (4.0 along a, 4.6 along b and 3.1 along c). The plasmon is given for light polarised along b, where the crystal conducts best. With the transitions between bands, the lowest plasmon lies at 10.45 eV, where that polarisation's ε₁ rises through zero and ε₂, with the free electrons' part, is 0.51.", "For light polarised along b, the ε₂ of the transitions between bands is already over 1 at 0.3 eV, the lowest energy that is looked at, so no onset is given. A clear window, in which it stays under 1 just above the plasmon, is looked for only where the plasmon lies under 5 eV.", "At 633 nm, by axis, ε is −6.8 + 8.6i along a, −13 + 7.4i along b and −11 + 11i along c. Depending on the polarisation, it reflects 61% along a, 78% along b and 69% along c, a contrast of 17 points.", "The absorption of a small sphere of it in water has no strong, clear peak between 0.5 and 5 eV, but rises to 85 μm² per μm³ by 5 eV. The sphere's plasmon needs ε₁ near −3.5 and a small ε₂.", "From 5.28 eV to 5.60 eV, ε₁ is negative for one polarisation and positive for another. But to count as hyperbolic it has to be larger in size than ε₂ in both, and no such range is 0.05 eV wide. Within that stretch it comes nearest at 5.50 eV, where ε is −0.23 + 3.1i along a, −0.41 + 3.2i along b and 0.44 + 3.6i along c."]}, "run_times": {"this_property": ["r²SCAN single point with independent-particle optics (8 atoms, 288 k-points, 144-point k-mesh for the optics, 135 bands, k·p interpolation between the k-points): 2.0 min on 4 vCPUs (AMD EPYC)."]}}